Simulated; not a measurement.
{"formula": "LiCoO2", "space_group": "R-3m", "property": "the elastic constants, and the bulk, shear and Young's moduli", "method": {"name": "small strains, starting from the crystal as relaxed in LDA", "program": "our DFT code", "run_in": "LDA", "as_run": ["Our DFT code strained the relaxed crystal, in LDA."], "by_quantity": ["bulk modulus: LDA, Hill's mean"], "in_general": "The cell is strained slightly along each independent direction, its atoms are relaxed, and the elastic constants are read from the stresses, in the ground state's own method and magnetic order. The moduli are Hill's means for a dense polycrystal at 0 K. They say how a perfect crystal gives at first, and nothing of when it yields or breaks. Our DFT code, VASP or ABINIT gives the forces and stresses, and our own scripts fit the constants to them. Outside our DFT code they also relax the atoms, and they correct VASP's stress for its cutoff."}, "notes": ["Our DFT code strained the relaxed crystal, in LDA."], "values": {"bulk_modulus_in_GPa": 173, "shear_modulus_in_GPa": 98, "Young's_modulus_in_GPa": 247}, "structure": {"cell": {"a": 2.786, "c": 13.542}, "sites": [["Li", "3a", 0, 0, 0], ["Co", "3b", 0, 0, 0.5], ["O", "6c", 0, 0, 0.2395]], "relaxed_in": "LDA", "starting_structure": "a measured one from the Crystallography Open Database"}, "notes_on_the_results": {"notes": ["Elastic constants in GPa (atoms relaxed under strains of about 1%, x along a and y in the plane of a and b): C₁₁ = 396, C₁₂ = 125, C₁₃ = 84.0, C₃₃ = 240, C₄₄ = 67.1, C₁₄ = −1.3.", "A polycrystal, by Hill's mean: bulk modulus 173 GPa, shear modulus 97.6 GPa, Young's modulus 247 GPa, Poisson's ratio 0.26."]}, "run_times": {"this_calculation": ["Our DFT code, LDA relaxation in a fixed cell for the elastic constants, 4 runs (4 atoms, 1,728 k-points): from 10 s (3 steps) to 19 s (4 steps) on 4 vCPUs (Intel Xeon), summing to 59 s."]}}